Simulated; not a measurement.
{"formula": "SrMg2Ge2", "space_group": "I4/mmm", "property": "Bader charges", "method": {"name": "r²SCAN, with Bader's analysis of the density", "program": "our DFT code", "known_error": "In our tests on over 100 crystals, our DFT code's and VASP's mean charges of an element differed by 0.01 e in the median, and by about 0.3 e at most, in perchlorates, where our DFT code's match a calculation with all the electrons."}, "notes": ["A Bader charge is not an oxidation state: in a salt it's usually smaller, and in an alloy it also counts how the atoms share the space.", "Our own script averages the atoms' charges, and gives any maximum of the density on a bond between two like atoms of a non-metal or metalloid to those atoms.", "Electrons between the atoms, as in an electride, count as an atom's unless the density has a maximum there."], "structure": {"cell": {"a": 4.52, "c": 11.44}, "sites": [["Sr", "2a", 0, 0, 0], ["Mg", "4d", 0, 0.5, 0.25], ["Ge", "4e", 0, 0, 0.3869]], "relaxed_in": "r²SCAN", "starting_structure": "a calculated one from the Alexandria database"}, "values": {"mean_charges_e": {"Sr": 1.38, "Mg": 1.49, "Ge": -2.19}, "mean_basin_volumes_Å3": {"Sr": 20.7, "Mg": 7.4, "Ge": 40.7}}, "ground_state": {"method": "r²SCAN", "program": "our DFT code", "energy_above_hull_meV_per_atom": 0, "magnetic_order": "none"}, "run_times": {"this_property": ["Our DFT code, r²SCAN single point with Bader charges (5 atoms, 864 k-points): 14 s on 4 vCPUs (AMD EPYC)."]}}